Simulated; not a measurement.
{"formula": "MnCr2O4", "space_group": "Fd-3m", "property": "surface energy and band edges", "of": {"face": "(3 1 1)", "terminations": ["2 O (out of 3 O), with O at 0.25 Å beneath it as cut", "O (out of 3 O), with Cr at 0.53 Å, 3 O at 1.08 Å and O at 1.35 Å beneath it as cut"]}, "method": {"name": "r²SCAN+U (U = 1.7 eV on Mn and 1 eV on Cr) on a slab", "program": "dft"}, "notes": ["Those differ slightly, which adds to the error of any difference between the runs, and can by itself fail a check.", "The cut shares one plane's atoms unevenly between the two sides, and a face that ends in a whole plane can have very different values.", "The cut breaks 13.5 Cr–O (2.00 Å) and 5.1 Mn–O (2.04 Å) bonds per nm², for the two new faces together.", "The slab's two sides differ, so its energy and stress are their means, and any pair of numbers is in the order of the terminations.", "With a U, the d or f electrons at a face may have several states, and no other was sought.", "The slab is bare and stoichiometric. A learned potential (PET-OMat) chose its cut.", "The remaining notes are on the crystal's structure and ground state.", "In our tests on oxides, the gap in r²SCAN with a U missed measured ones by 0.5 eV on average, and was about as often too wide as too narrow.", "r²SCAN+U can choose the wrong magnetic order, or give one to a crystal that really has none."], "caution": "Some of these results are doubtful; see the notes after them.", "values": {"mean_surface_energy_J_per_m2": null, "ionisation_energy_eV": null, "electron_affinity_eV": null}, "structure": {"origin_choice": 2, "cell": {"a": 8.45}, "sites": [["Mn", "8a", 0.125, 0.125, 0.125], ["Cr", "16d", 0.5, 0.5, 0.5], ["O", "32e", 0.2641, 0.2641, 0.2641]], "relaxed_in": "r²SCAN+U (U = 1.7 eV on Mn and 1 eV on Cr)", "starting_structure": "a measured one from the Crystallography Open Database", "slab": {"atoms": 98, "thickness_A": 17.8, "surface_cell": {"a": 5.98, "b": 10.35, "gamma": 106.8}}}, "ground_state": {"method": "r²SCAN+U", "program": "dft", "energy_above_hull_meV_per_atom": 0, "magnetic_order": "ferrimagnetic"}, "notes_on_the_results": {"notes": ["As cut, the slab has an electric field inside, from a polar cut or from charge that passes between its sides, and it wasn't relaxed. Another termination of this face needn't have one. Such a field tilts a slab's levels, and makes its energy depend on its thickness. So its figures are unreliable, and none is given as a value.", "The remaining notes are on the crystal's structure and ground state.", "The lowest calculated mixture of competing phases rests on the fitted energy of Cr, with which that metal's compounds are usually off by 0.1 eV for each of its atoms, and seldom by over 0.3. Alloys and other metal-rich compounds of Cr are left out in r²SCAN+U, and one of them might lower the mixture."], "on_the_method": {"known_error": "None applies, since it gives no value."}}, "run_times": {"this_property": ["The learned potential PET-OMat, first guess at the structure, which DFT may not use (14 atoms): 8 s on 4 vCPUs (Intel Xeon).", "The learned potential PET-OMat, screening and relaxations of candidate slabs, 4 runs (at most 96 atoms): from 48 s (1 face) to 5.7 min (7 faces) on 16 vCPUs, summing to 11 min.", "r²SCAN+U relaxation in a fixed cell (84 atoms, 4 k-points, spin-polarised, cell with vacuum, 5 steps): 7 s on one H100 GPU.", "r²SCAN+U relaxation in a fixed cell, 3 runs (spin-polarised, cell with vacuum): from 2.5 min (84 atoms, 6 k-points, 8 steps) to 4.8 min (140 atoms, 12 k-points, 3 steps) on 16 vCPUs (AMD EPYC), summing to 10 min.", "r²SCAN+U single point, 14 runs (spin-polarised): from 36 s (28 atoms, 105 k-points) to 8.6 min (84 atoms, 70 k-points, cell with vacuum) on 16 vCPUs (AMD EPYC), summing to 37 min.", "r²SCAN+U single point, 4 runs (spin-polarised): from 14 s (14 atoms, 80 k-points) to 21 s (14 atoms, 108 k-points) on 4 vCPUs, summing to 70 s.", "r²SCAN+U single point, 2 runs (98 atoms, 60 k-points, spin-polarised, cell with vacuum): 11 min each on 32 vCPUs (AMD EPYC).", "r²SCAN+U single point with band energies, 2 runs (140 atoms, spin-polarised, cell with vacuum): 5.8 min (15 k-points, bands at 18 k-points) and 12 min (9 k-points, bands at 16 k-points) on 16 vCPUs (AMD EPYC).", "r²SCAN+U single point with band energies (14 atoms, 4×4×4 k-mesh, bands at 1 k-point, spin-polarised): 9 s on 4 vCPUs (AMD EPYC).", "HSE06 single point (14 atoms, 4×4×4 k-mesh, spin-polarised): 18 s on 16 vCPUs (AMD EPYC).", "HSE06 single point, 2 runs (84 atoms, spin-polarised, cell with vacuum): 82 min (4 k-points) and 1.9 h (6 k-points) on 32 vCPUs (AMD EPYC).", "r²SCAN+U single point, 2 runs (70 atoms, spin-polarised, cell with vacuum): 3.7 min (16 k-points) and 24 min (100 k-points) on 16 vCPUs (AMD EPYC).", "Together these used 145 vCPU-hours and 7 s of an H100.", "These runs were for 6 cuts of its faces together."]}}